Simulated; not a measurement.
{"property": "adsorption energy", "adsorbate": "HNMe2", "adsorbate_name": "dimethylamine", "adsorbate_formula": "C2H7N", "surface": "bare β-Mo₂N(001)", "series": ["Adsorption of ammonia and the methylamines on bare β-Mo₂N(001), changing the number of methyl groups", "Adsorption of HNMe2 on the bare (100) faces of cubic nitrides and carbides, changing the compound"], "definition": "The energy of the slab with one adsorbate, less those of the relaxed clean slab and the free adsorbate, so that a negative one means binding. It has no zero-point, thermal or spin–orbit term.", "method": "Plane-wave PAW DFT, with a dipole correction and Gaussian smearing of 0.2 eV, extrapolated to none. r²SCAN+rVV10 relaxed the slabs at a cutoff of 570 eV with a shifted 2×2 mesh, and their energies are single points with a Γ-centred 3×3 mesh. rev-vdW-DF2 and vdW-DF2 each relaxed the lowest structure and its references again, with no search of its own (so a looser form may be lower in it) and with the slab scaled to its own lattice, at 510 eV (570 for vdW-DF2). The free adsorbate is in a box, at Γ with 0.01 eV of smearing, relaxed from a conformer that the learned potential OrbMol chose. The DFT code's cutoffs are the middle of a smooth edge, and its single points have its search for lower electronic states. The slab's runs have no spin, though r²SCAN+rVV10 would lower the clean one's free energy at this smearing by 0.04 eV by making it magnetic, which is probably an artefact.", "slab": "The slab was cut from the bulk crystal, with 4 atomic layers. The lowest 2 are held at the bulk's places. The best arrangements from annealing with the learned potential PET-MAD-S were at most 0.01 eV lower in DFT. Its cell has 64 Mo and 32 N, and one adsorbate on one side, which is 0.69 per nm².", "search": "The learned potential PET-MAD with D3 and another learned potential proposed poses from 240 starts and 48 further moves. DFT took a few steps in 10 trials, and went on to relax 3. The search was for the whole molecule, and didn't look for its reactions, whose products may lie much lower. Starts were put in contact, so a barrier may lie between the gas and a structure here.", "known_errors": "Against 5 measured energies of small molecules on RuO₂, IrO₂ and TiN, r²SCAN+rVV10 failed our check. It missed them by 0.47 eV on average (41% of their mean), mostly binding too strongly. The other methods' errors in the energies were 31% in rev-vdW-DF2, 17% in vdW-DF2 and 36% in RPBE. Against the RPA on its own structures, on Cu, Ru, Mo and TiN, r²SCAN+rVV10 bound molecules more strongly by 0.42 eV on average (44%, in 38 cases), and atoms and radicals by 0.45 eV (12%, in 17). rev-vdW-DF2 did so by 21% and 13%. In 70 random cases, two searches that were at least as thorough as this one differed by over 0.05 eV in five (by up to 1.2 eV, or about 50%), and in a sixth only one of them found a minimum with the molecule whole. So a lower structure is missed in a few per cent or more. In 25 cases, 1.3 to 2 times the area moved the energy by 0.02 eV on average (1%), and 0.19 at most. On ten metallic faces two more held layers moved CO's and O's energies by 0.06 eV on average (2%), and by 0.13 at most.", "notes": ["The energies here count from a higher, metastable form."], "adsorption_energy_eV": {"r²SCAN+rVV10": -1.56, "rev-vdW-DF2": -1.45, "vdW-DF2": -1.23}, "agreement": "The 3 functionals agree on the sign. They span 0.33 eV, or 21% of r²SCAN+rVV10's value.", "log10_of_the_desorption_rate_per_s": {"about": "Only an estimate, which takes the binding energy for the barrier. Its prefactor of 1e16 per second is assumed, and could be off by two or three powers of ten. Each 0.1 eV of error in the energy is about another, and r²SCAN+rVV10 mostly binds too strongly, so the true rate is probably higher, and may lie outside the range. A reaction may come first.", "150 °C": {"r²SCAN+rVV10": -3, "range_over_the_functionals": [-3, 1]}, "300 °C": {"r²SCAN+rVV10": 2, "range_over_the_functionals": [2, 5]}}, "in_r²SCAN+rVV10": {"geometry": {"about": "A bond here is a distance within 0.4 Å of the sum of two covalent radii, or 0.3 Å with H.", "binding": "Its N is bonded to 1 Mo of the surface.", "bonds_to_the_surface": {"adsorbate N (which had bonds to 2 C and 1 H) to surface Mo (which had 3 N among its neighbours)": {"ang": [2.3], "bond_index_ICOBI": [0.37]}}, "height_of_its_lowest_N_over_the_outermost_Mo_and_N_ang": 2.21, "its_most_changed_bonds_free_and_adsorbed_ang": {"C–N": [[1.452, 1.474], [1.452, 1.472]], "C–H": [[1.103, 1.09], [1.103, 1.091], [1.092, 1.096], [1.09, 1.093]]}, "angles_free_and_adsorbed_deg": {"at its bonded N": [[109.4, 109.4, 112.1], [107.5, 107.6, 110.2]]}, "largest_move_in_the_slab_but_for_H_ang": {"N": 0.07}, "shortest_distance_to_its_periodic_images_ang": 7.89}, "parts_of_the_energy_eV": {"straining_the_slab": 0.12, "straining_the_adsorbate": 0.03, "joining_the_two_in_those_shapes": -1.71}, "rVV10's_term_within_the_whole_eV": -0.36, "bader_charges_e": {"net_on_the_adsorbate's_atoms": 0.02, "at_its_closest_bonds_before_and_after": {"adsorbate N (which had bonds to 2 C and 1 H)": [-1.03, -1.08], "surface Mo (which had 3 N among its neighbours)": [0.94, 1.05]}}, "dipole_of_the_free_adsorbate_debye": 0.97, "work_function_clean_and_covered_eV": [3.79, 3.21], "d_band_centre_of_the_clean_site_from_the_fermi_level_eV": {"Mo": -0.35}, "structure": {"about": "In Å, from the slab's nearest atom, with z along the outward normal.", "cell_ang": [[12.014, 0.0, 0.0], [0.0, 12.014, 0.0], [0.0, 0.0, 27.0]], "adsorbate": ["C -0.22 1.31 2.93", "N 0.13 0.03 2.30", "C -0.52 -1.09 3.01", "H 0.38 2.11 2.48", "H -1.28 1.51 2.75", "H -0.03 1.29 4.01", "H 1.14 -0.10 2.39", "H -0.15 -2.03 2.62", "H -1.59 -1.04 2.84", "H -0.31 -1.03 4.08"], "nearest_atoms_of_the_slab": ["Mo 0.00 0.00 0.00", "N 1.52 1.51 0.18", "N -1.52 -1.52 0.18", "Mo 0.01 3.02 -0.16", "Mo -0.01 -3.02 -0.16", "Mo 3.03 0.01 -0.16", "Mo -3.02 -0.01 -0.16", "Mo -3.00 2.99 -0.06", "N -1.50 4.50 0.24", "Mo 3.03 3.03 -0.06", "N 1.50 -4.51 0.24", "Mo -3.04 -3.04 -0.06"]}}, "as_the_other_functionals_relaxed_it": {"rev-vdW-DF2": {"lattice_longer_by_percent": 0.3, "bond_from_its_N_to_Mo_ang": 2.3}, "vdW-DF2": {"lattice_longer_by_percent": 2.9, "bond_from_its_N_to_Mo_ang": 2.38}}, "orbital_levels_from_the_vacuum_eV": {"about": "An empty level within 1.2 eV of the vacuum is left out.", "r²SCAN+rVV10": {"free_adsorbate": {"highest_filled": -5.28}}}, "runs_below": "They are those on the slab with its adsorbate, and any that ran out of memory. The references' had like inputs, and are left out with their warnings. The first steps were stopped after six on purpose, which the DFT code can call a failure.", "run_times": ["relaxations with a learned potential, and not DFT (106 atoms): 21 s on one shared H100.", "search for poses with the learned potential PET-MAD-S 1.6.0 and D3 (106 atoms): 991 s on 16 vCPUs (AMD EPYC).", "r²SCAN+rVV10 first steps from several poses in the DFT code, 3 runs (106 atoms): 755 to 2,110 s each on 8 vCPUs (AMD EPYC, Intel Xeon).", "r²SCAN+rVV10 relaxation, 3 runs (106 atoms): 338 to 1,911 s each on 8 vCPUs (AMD EPYC, Intel Xeon).", "r²SCAN+rVV10 single point, 2 runs (106 atoms): 271 to 1,587 s each on 16 vCPUs (AMD EPYC, Intel Xeon).", "rev-vdW-DF2 relaxation (106 atoms): 342 s on 8 vCPUs (AMD EPYC).", "rev-vdW-DF2 single point (106 atoms): 86 s on 16 vCPUs (AMD EPYC).", "vdW-DF2 relaxation (106 atoms): 1,059 s on 8 vCPUs (AMD EPYC).", "vdW-DF2 single point (106 atoms): 198 s on 16 vCPUs (AMD EPYC)."]}